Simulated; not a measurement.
{"formula": "SrZrO3", "space_group": "Pm-3m", "property": "phonon spectrum", "method": {"name": "harmonic phonons by finite displacements in r²SCAN", "program": "Our DFT code for the forces and phonopy 4.13 for the interpolation, with our own scripts for the force constants and sums", "known_error": "In our tests of r²SCAN, 11 of 136 crystals with a measured structure had an imaginary mode, and in 7 crystals whose lowest mode was at 20i to 73i cm⁻¹, VASP's lay within 9 cm⁻¹ of it."}, "notes": ["The force constants are from frozen waves at 14 distinct wavevectors, on a superlattice that is at least 23 Å across.", "The LO–TO splitting is from Born charges and ε∞ found by perturbation theory in our DFT code with r²SCAN.", "The optical frequencies at Γ are without the shift of the longitudinal modes.", "The zone's boundary is listed only where a wave doubles the cell.", "The dispersion's lines are in the reciprocal axes of the conventional cell, and run from Γ up to the wave that doubles the primitive cell. A point with * is interpolated, which is least sure for the lowest branches, and can make a real mode imaginary. At ζ = 0 the longitudinal modes have their shift for that direction.", "A negative frequency is an imaginary one.", "The remaining notes are on the crystal's structure and ground state.", "The gap in r²SCAN is typically 20 to 30% too narrow, by our tests."], "caution": "Some of these results are doubtful; see the notes after them.", "values": {"has_imaginary_modes": true, "most_imaginary_frequency_cm-1": -178, "most_imaginary_at": "R", "highest_frequency_cm-1": 858, "optical_frequencies_at_gamma_cm-1": [-63, -63, -63, 123, 123, 123, 204, 204, 204, 565, 565, 565], "highest_longitudinal_frequency_at_gamma_cm-1": 766, "frequencies_at_zone_boundary_cm-1": {"R": [-178, -178, -178, 68, 68, 68, 321, 321, 321, 368, 368, 368, 603, 603, 858], "M": [-168, -27, -27, 65, 143, 189, 189, 239, 239, 367, 367, 389, 545, 612, 829], "X": [47, 47, 77, 77, 143, 168, 179, 179, 214, 239, 239, 425, 555, 555, 785]}, "dispersion_cm-1": {"(ζ, 0, 0)": {"ζ = 0": [-63, -63, 0, 0, 0, 122, 123, 123, 123, 204, 204, 363, 565, 565, 766], "ζ = 1/8*": [-53, -53, 37, 37, 74, 131, 137, 137, 137, 206, 206, 372, 564, 564, 772], "ζ = 1/4": [-20, -20, 62, 62, 116, 148, 165, 165, 175, 211, 211, 393, 560, 560, 778], "ζ = 3/8*": [39, 39, 74, 74, 137, 163, 177, 177, 205, 229, 229, 416, 556, 556, 781], "ζ = 1/2": [47, 47, 77, 77, 143, 168, 179, 179, 214, 239, 239, 425, 555, 555, 785]}, "(ζ, ζ, 0)": {"ζ = 0": [-63, -63, 0, 0, 0, 122, 123, 123, 123, 204, 204, 363, 565, 565, 766], "ζ = 1/8*": [-53, -42, 60, 69, 83, 117, 132, 148, 170, 208, 232, 374, 564, 573, 777], "ζ = 1/4": [-66, 34, 39, 84, 114, 148, 168, 193, 213, 257, 295, 393, 556, 592, 799], "ζ = 3/8*": [-138, -26, 47, 60, 138, 179, 186, 227, 230, 329, 347, 400, 548, 607, 820], "ζ = 1/2": [-168, -27, -27, 65, 143, 189, 189, 239, 239, 367, 367, 389, 545, 612, 829]}, "(ζ, ζ, ζ)": {"ζ = 0": [-63, -63, 0, 0, 0, 122, 123, 123, 123, 204, 204, 363, 565, 565, 766], "ζ = 1/8": [-47, -47, 69, 69, 96, 98, 137, 174, 174, 238, 238, 376, 572, 572, 783], "ζ = 1/4": [-73, -47, -47, 65, 65, 78, 228, 243, 243, 309, 309, 390, 588, 588, 818], "ζ = 3/8": [-153, -138, -138, 62, 62, 66, 293, 298, 298, 355, 355, 382, 600, 600, 848], "ζ = 1/2": [-178, -178, -178, 68, 68, 68, 321, 321, 321, 368, 368, 368, 603, 603, 858]}}, "density_of_states": {"bin_width_cm-1": 50, "percent_of_modes": [5, 14, 8, 8, 9, 9, 6, 6, 3, 0, 0, 10, 3, 0, 0, 2, 5, 0], "percent_imaginary": 11.6}, "mean_frequency_cm-1": null, "zero_point_energy_meV_per_atom": null, "vibrational_entropy_J_per_K_mol_atoms": null, "isochoric_heat_capacity_J_per_K_mol_atoms": null}, "structure": {"cell": {"a": 4.147}, "sites": [["Sr", "1a", 0, 0, 0], ["Zr", "1b", 0.5, 0.5, 0.5], ["O", "3c", 0, 0.5, 0.5]], "relaxed_in": "r²SCAN", "starting_structure": "a calculated one from the Materials Project"}, "ground_state": {"method": "r²SCAN", "program": "our DFT code", "energy_above_hull_meV_per_atom": 51, "magnetic_order": "none"}, "notes_on_the_results": {"notes": ["There are imaginary modes at 12 of the 14 wavevectors that were calculated. The lowest calculated mode is 178i cm⁻¹ at R. It has 100% of its kinetic energy on O. O moves furthest. So the crystal would distort at 0 K, unless zero-point motion prevents it. Heat can make such a structure stable, which harmonic phonons can't show.", "The sums over the modes don't count as values, since they need every mode to be real. With every imaginary mode, which is 11.6% of all, taken as a real one of the same size, the sums over the zone give a mean frequency of 275 cm⁻¹, a zero-point energy of 51.1 meV per atom, and at 298 K an entropy of 30.3 and a heat capacity of 20.7 J/(K·mol of atoms). The lowest gap in the spectrum runs from 425 to 545 cm⁻¹.", "The remaining notes are on the crystal's structure and ground state.", "The crystal lies 51 meV per atom above another structure of this formula, a measured one (COD 1528398) in space group Pnma."]}, "run_times": {"this_property": ["Our DFT code, r²SCAN single point, 25 runs: from 6 s (5 atoms, 128 k-points) to 23 s (20 atoms, 32 k-points) on 4 vCPUs (AMD EPYC), summing to 7.0 min.", "Our DFT code, r²SCAN single point, 14 runs (40 atoms, 16 k-points): 12 to 24 s each on 16 vCPUs (AMD EPYC), summing to 3.7 min.", "Our DFT code, r²SCAN DFPT permittivity and Born charges with their ground state (5 atoms, 128 k-points, further k-points of its own for the field's response): 10 s on 4 vCPUs (AMD EPYC).", "phonopy, phonon spectrum and thermal properties from given force constants (5 atoms): 2 s on 4 vCPUs (Intel Xeon).", "phonopy, phonon density of states from given force constants (5 atoms): 4 s on 4 vCPUs (Intel Xeon).", "phonopy, phonon dispersion from given force constants (5 atoms): 2 s on 4 vCPUs (Intel Xeon).", "Together these used 89 vCPU-minutes."]}}